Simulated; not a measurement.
{"formula": "Y5Zn3", "space_group": "P4/mmm", "property": "electric field gradients and quadrupole couplings", "method": {"name": "r²SCAN", "program": "dft", "known_error": "These runs use the DFT code's usual PAW data, as the ground state did."}, "notes": ["The gradients are for atoms at rest. Vzz is the tensor's principal value of largest size. A coupling is the size of eQVzz/h, for the isotope's tabulated quadrupole moment Q (Stone, IAEA, INDC(NDS)-0833, 2021). A site's number counts its element's sites in the structure's order.", "The gradients are those of the magnetic state, whose order, uneven filling of the orbitals or slight distortion can give a site a gradient or an asymmetry that the structure's symmetry forbids. Where it makes a site's atoms differ, the largest is given. An NQR line leaves out the hyperfine field of that order, which would split it.", "The remaining notes are on the crystal's structure and ground state.", "r²SCAN can give a metal moments that are too large, or that the real one lacks, and can choose the wrong order."], "caution": "Some of these results are doubtful; see the notes after them.", "values": {"sites": {"Y1": {"Vzz_1e21_V_per_m2": 1.13, "asymmetry": 0.27}, "Y2": {"Vzz_1e21_V_per_m2": -1.06, "asymmetry": 0.49}, "Y3": {"Vzz_1e21_V_per_m2": -0.76, "asymmetry": 0.38}, "Zn1": {"Vzz_1e21_V_per_m2": 0.62, "asymmetry": 0.41, "Vzz_axis": "at 50° to its shortest bond (to Y)", "isotope": "67Zn", "quadrupole_coupling_size_MHz": 1.84, "highest_NQR_line_MHz": 0.535}, "Zn2": {"Vzz_1e21_V_per_m2": -0.51, "asymmetry": 0.88, "Vzz_axis": "at 51° to its shortest bond (to Y)", "isotope": "67Zn", "quadrupole_coupling_size_MHz": 1.49, "highest_NQR_line_MHz": 0.403}}}, "structure": {"cell": {"a": 3.574, "c": 15.925}, "sites": [["Y", "1a", 0, 0, 0], ["Y", "2g", 0, 0, 0.2218], ["Y", "2h", 0.5, 0.5, 0.3892], ["Zn", "1b", 0, 0, 0.5], ["Zn", "2h", 0.5, 0.5, 0.1109]], "relaxed_in": "r²SCAN", "starting_structure": "a calculated one from the Alexandria database"}, "ground_state": {"method": "r²SCAN", "program": "dft", "energy_above_hull_meV_per_atom": 20, "magnetic_order": "antiferromagnetic"}, "notes_on_the_results": {"notes": ["At Zn2, a coarser mesh of k-points changes the gradient by 7%.", "At Y1, Y2 and Y3, a coarser mesh of k-points may change the gradient by up to a quarter, or by 0.04 × 10²¹ V/m² where it is small.", "Where the asymmetry is near 1, Vzz's sign and axis say little."]}, "run_times": {"this_property": ["r²SCAN single point with electric field gradients (16 atoms, 432 k-points, spin-polarised): 2.6 min on 16 vCPUs (Intel Xeon).", "r²SCAN single point with electric field gradients on a coarser k-mesh as a check (16 atoms, 224 k-points, spin-polarised): 2.7 min on 16 vCPUs (Intel Xeon).", "Together these used 86 vCPU-minutes."]}}